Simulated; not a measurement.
{"formula": "CsAgMnSe2", "space_group": "I-4m2", "property": "refractive index and optical absorption", "method": {"name": "r²SCAN+rVV10 by independent particles, moved to HSE06's gap, without excitons, local fields, phonons or spin–orbit coupling", "program": "dft", "known_error": "We have no test on magnets, and in our tests on 54 other crystals with direct gaps over 1.2 eV, it missed the refractive index measured below the gap by 3% on average."}, "notes": ["In a magnet one shift for all transitions is crude, and those within an ion's own shell, which colour many such crystals, are missing.", "The onsets share the error of HSE06's gap. In our tests on eight chalcogenides of divalent manganese, HSE06 missed the measured gap by 0.3 eV on average, and was about 1 eV too narrow in the one oxide.", "The remaining notes are on the crystal's structure and ground state.", "Without a U, the gap in r²SCAN+rVV10 of a compound with moments on an open d shell can be several times too narrow.", "r²SCAN+rVV10 can choose the wrong magnetic order, or give one to a crystal that really has none."], "values": {"refractive_index_at_long_wavelengths": 2.38, "electronic_permittivity": 5.67, "refractive_index_at_589_nm": 2.58, "refractive_index_at_589_nm_by_polarisation": {"across c": 2.63, "along c": 2.48}, "birefringence_at_long_wavelengths": 0.1, "birefringence_at_589_nm": 0.148, "abbe_number": null, "onset_of_direct_absorption_at_1_per_μm_eV": 2.54, "onset_above_band_gap_eV": 0.05, "onset_of_direct_absorption_at_10_per_μm_eV": 3.17, "direct_absorption_at_589_nm_per_μm": 0, "efficiency_of_an_ideal_solar_cell_0.5_μm_thick_by_direct_absorption_percent": 11.4}, "structure": {"cell": {"a": 4.29, "c": 14.689}, "sites": [["Cs", "2a", 0, 0, 0], ["Ag", "2c", 0, 0.5, 0.25], ["Mn", "2d", 0, 0.5, 0.75], ["Se", "4e", 0, 0, 0.3549]], "relaxed_in": "r²SCAN+rVV10", "starting_structure": "a guess, made by putting other elements into another crystal's structure, and relaxing or resizing it with learned potentials"}, "ground_state": {"method": "r²SCAN+rVV10", "program": "dft", "energy_above_hull_meV_per_atom": 11, "magnetic_order": "antiferromagnetic"}, "notes_on_the_results": {"notes": ["Every transition is moved up by 0.50 eV, which makes the least direct gap 2.49 eV, as in HSE06. That is also its band gap.", "The transition across r²SCAN+rVV10's least direct gap is allowed: its Kane energy 2|p|²/m is 2.93 eV, as a mean over polarisations (4.4 across c and 0.00 along c). That is summed over the 2 transitions within about 0.03 eV of the lowest. Another strong transition lies only 0.07 eV higher, and isn't counted.", "The polarisations' onsets lie close together: their spread, from where one reaches 1 per μm to where all do, is 0.07 eV.", "Up to 9 eV, the mean ε₂, smoothed by 0.1 eV, has peaks of 5.9 at 3.6 eV, 5.5 at 4.4 eV and 7.1 at 7.4 eV.", "The mean index rises by 0.2586 from 656 to 486 nm, for an Abbe number of 6.1, which doesn't count, since the crystal absorbs at or near those wavelengths.", "Sunlight (AM1.5G) offers 6.4 mA/cm² above the band gap of 2.49 eV, of which a film 500 nm thick on a mirror, with no reflection at its front, absorbs 5.7. With only the radiative loss of a perfect absorber with that gap, a film's efficiency would be 11.4%."]}, "run_times": {"this_property": ["HSE06 single point with band energies (10 atoms, 36 k-points, bands at 3 k-points, spin-polarised): 65 s on 16 vCPUs (Intel Xeon).", "PBEsol+U single point (10 atoms, 15 k-points, spin-polarised): 13 s on 4 vCPUs (Intel Xeon).", "HSE06 single point (10 atoms, 36 k-points, spin-polarised): 31 s on 16 vCPUs (Intel Xeon).", "r²SCAN+rVV10 single point with independent-particle optics (10 atoms, 144 k-points, 36-point k-mesh for the optics, 134 bands, k·p interpolation between the k-points, spin-polarised): 76 s on 16 vCPUs (Intel Xeon).", "r²SCAN+rVV10 single point with independent-particle optics (10 atoms, 144 k-points, 1 k-point for the optics, 29 empty bands, spin-polarised): 30 s on 16 vCPUs (Intel Xeon).", "Together these used 55 vCPU-minutes."]}}